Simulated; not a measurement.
{"formula": "RbNaAgSb", "space_group": "P2_1/m", "property": "effective masses", "method": {"name": "r²SCAN+rVV10 without spin–orbit coupling or phonons, as the bare bands' conductivity masses, averaged over each edge's carriers at 300 K", "program": "The DFT code and BoltzTraP2 26.3.1", "known_error": "In our tests against HSE06 with spin–orbit coupling, r²SCAN's mean masses were 8% off for the electrons of 12 semiconductors and 13% off for the holes of nine, which were mostly too light."}, "notes": ["A carrier's mass is the harmonic mean over directions.", "The distance to the next band is the least at one k-point, among the states within 0.1 eV of the edge.", "Spin–orbit coupling on its heavy atoms can change the masses markedly.", "Coordinates of k are in the reciprocal axes of the conventional cell.", "The remaining notes are on the crystal's structure and ground state.", "Without spin–orbit coupling, a narrow gap in r²SCAN+rVV10 of a compound of Sb, Te, Hg or Tl can be too wide as well as too narrow."], "values": {"electron_mass_mₑ": 0.3, "electron_masses_by_direction_mₑ": {"along b": 0.14, "at 6° from a": 0.71, "at 6° from the normal to the ab plane": 0.8}, "electron_density_of_states_mass_mₑ": 0.43, "effective_density_of_conduction_states_at_300_K_per_cm3": 7e+18, "conduction_bottom_at": "Γ", "distance_to_the_next_conduction_band_eV": 0.72, "hole_mass_mₑ": 1.1, "hole_masses_by_direction_mₑ": {"at 5° from a": 0.81, "at 5° from the normal to the ab plane": 1.1, "along b": 2.0}, "hole_density_of_states_mass_mₑ": 1.2, "effective_density_of_valence_states_at_300_K_per_cm3": 3.5e+19, "valence_top_at": "zone-boundary point k = (0, 0, 0.5)", "distance_to_the_next_valence_band_eV": 0.11}, "structure": {"cell": {"a": 5.871, "b": 5.812, "c": 7.546, "beta": 105.87}, "sites": [["Rb", "2e", 0.4198, 0.25, 0.8144], ["Na", "2e", 0.7923, 0.25, 0.5055], ["Ag", "2a", 0, 0, 0], ["Sb", "2e", 0.2121, 0.25, 0.3005]], "relaxed_in": "r²SCAN+rVV10", "starting_structure": "a calculated one from the Open Quantum Materials Database"}, "ground_state": {"method": "r²SCAN+rVV10", "program": "dft", "energy_above_hull_meV_per_atom": 7, "magnetic_order": "none"}, "run_times": {"this_property": ["r²SCAN+rVV10 single point with band energies, 6 runs (8 atoms, 90 k-points): from 7 s (bands at 63 k-points) to 20 s (bands at 320 k-points) on 16 vCPUs (Intel Xeon), summing to 78 s.", "BoltzTraP2, band interpolation and Boltzmann transport (8 atoms, 3 bands, 727 irreducible k-points): 26 s on 4 vCPUs (Intel Xeon).", "Together these used 23 vCPU-minutes."]}}